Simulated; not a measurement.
{"material": "amorphous Sc₂O₃", "defect": "electrons trapped by the film itself, singly and as a closed-shell pair", "method": "These results are calculated by density functional theory, in the hybrid HSE06 unless a key names another functional. The film is modelled by 6 periodic cells, with no surface, which were chosen from 11 for a low energy and a wide gap. First the learned potential PET-MAD-S 1.6 quenched them from the melt at about 300 K/ps, with springs to keep hot anions from pairing. r²SCAN then aged each by keeping whichever of over 100 local disturbances lowered it, and r²SCAN+rVV10 relaxed it to zero stress. Plain r²SCAN then relaxed its atoms once more. Each site is one cell, with the deepest trap that was found in it at each charge. A pair can lie elsewhere than a single carrier, or switch several bonds, so U needn't be one trap's. Our plane-wave PAW DFT code relaxed each charge at fixed volume and spin, first in r²SCAN (500 eV) from distorted starts and from the neighbouring charges' structures, and then in HSE06 (450 eV) from the best of those, at Γ. Spin–orbit coupling and zero-point motion are left out. Charged cells have Kumagai and Oba's correction, and vertical levels that of Gake et al., both in our own code, with the film's dielectric constants from perturbation theory in r²SCAN, at Γ in one to three of its cells.", "known_error": "In our tests, mostly on vacancies, H and main-group guests in oxides and nitrides, a site's thermodynamic level in HSE06 moved by 0.05 eV in VASP at the same structures (root mean square), by 0.2 in a cell four times as large, and by 0.2 with 60% more starts, which moved a mean of six sites by 0.1. Most hardly moved, and a few by 1 eV or more. Those starts moved HSE06's vertical levels by 0.4 eV, and formation energies in both HSE06 and r²SCAN by 0.2, apart from two sites in Si₃N₄. Where we compared them, HSE06's gaps of such cells lay from about 1.5 eV under measured ones (SiO₂ and AlN) to about 1 over (Nb₂O₅), so whether a level near an edge is in a real film's gap isn't settled.", "check_against_measurements": "In HSE06, eleven vertical levels in amorphous oxides were 0.9 eV from measured absorption, photoemission and detrapping energies (root mean square), which misses our bar of 0.6, though an absorption also has the attraction that these leave out. The error in a change was 1.2 eV, against 2.1 for predicting none. HSE06's thermodynamic levels in two silicate glasses failed against redox potentials in melts: under 80% of pairs were in order, and changes were worse than predicting none. A melt compensates each charge and these cells don't, and the errors follow the defect's charge, by about 1 eV for each unit.", "definitions": "A level is the Fermi level at which two relaxed charges are equal in energy, whatever barrier lies between them. A vertical level keeps the atoms of its first charge, and has no attraction between electron and hole. Each method's edges are its own highest filled and lowest empty levels of the same cell with nothing added. They can be tail states, and they and the film's own traps can lie on the miscoordinated atoms that a fast quench leaves. U is the level at which a charge gains an electron less that at which it loses one. A carrier counts as spread if under about half of it lies in a sphere of 15 atoms' volume. So small a cell can't hold a shallow, hydrogen-like state. A state with no unpaired electron is spin-restricted. Each method has its own state of each charge, which is the lowest that it found, except that one with a spread carrier has to be 0.7 eV lower to count. Charges that weren't tried can be lower, as the film itself can trap further carriers. A bond is any contact within 0.45 Å of the covalent radii's sum that no third atom bridges at over 80°. An atom's spin or share is that in its Voronoi cell.", "charges_tried": ["0", "−1", "−2"], "site": "6 of 6", "the_host_cells_atoms_by_number_of_bonds_in_r2scan": {"O": {"3": 11, "4": 47, "5": 5}, "Sc": {"5": 11, "6": 26, "7": 5}}, "structure_before_relaxing_made_from_the_r2scan_host": {"lattice_angstrom": [[10.749, 0.004, 0.119], [0.006, 10.828, -0.389], [0.119, -0.389, 11.073]], "positions_angstrom": {"O1": [7.87, 3.09, 1.65], "O2": [8.05, 6.37, 4.39], "O3": [10.41, 5.9, 5.78], "O4": [9.61, 8.1, 2.52], "O5": [0.47, 0.42, 10.65], "O6": [5.82, 0.09, 9.94], "O7": [10.68, 8.54, 6.09], "O8": [8.49, 8.98, 4.66], "O9": [9.65, 0.44, 4.93], "O10": [7.33, 9.63, 2.13], "O11": [8.49, 6.71, 7.61], "O12": [3.04, 10.02, 10.82], "O13": [5.06, 10.69, 5.31], "O14": [1.41, 7.15, 3.74], "O15": [2.46, 1.36, 5.03], "O16": [10.0, 0.78, 2.23], "O17": [8.26, 1.19, 7.16], "O18": [8.86, 2.32, 9.85], "O19": [8.72, 3.81, 4.57], "O20": [0.76, 10.02, 3.03], "O21": [8.19, 4.95, 10.36], "O22": [0.47, 8.38, 8.57], "O23": [3.87, 9.91, 2.3], "O24": [2.87, 8.77, 5.28], "O25": [8.31, 9.67, 8.05], "O26": [4.74, 6.94, 1.35], "O27": [3.66, 5.22, 3.93], "O28": [5.63, 8.47, 4.0], "O29": [10.45, 9.1, -0.01], "O30": [10.24, 5.45, 3.1], "O31": [7.9, 7.93, 10.43], "O32": [3.59, 4.81, 8.78], "O33": [10.65, 6.36, 0.24], "O34": [5.71, 0.81, 1.76], "O35": [0.77, 2.86, 8.81], "O36": [5.37, 4.53, 0.22], "O37": [4.52, 6.53, 6.08], "O38": [5.31, 8.5, 7.76], "O39": [2.96, -0.4, 8.24], "O40": [6.33, 2.83, 9.13], "O41": [6.06, 6.21, 9.04], "O42": [3.1, 2.01, 10.81], "O43": [4.62, 3.0, 5.43], "O44": [2.4, 5.02, 1.35], "O45": [8.42, 0.02, 10.83], "O46": [0.68, 5.55, 8.78], "O47": [0.11, 0.12, 7.93], "O48": [1.96, 4.44, 5.77], "O49": [3.23, 2.32, 8.07], "O50": [1.15, 3.18, 3.33], "O51": [1.83, 8.14, 1.21], "O52": [6.68, 4.62, 6.57], "O53": [9.13, 4.09, 7.77], "O54": [2.13, 7.05, 7.15], "O55": [10.56, 2.51, 5.88], "O56": [5.52, 8.52, 10.67], "O57": [10.68, 3.56, 0.59], "O58": [6.91, 1.3, 4.12], "O59": [7.58, 6.55, 1.63], "O60": [3.23, 7.63, 9.7], "O61": [6.18, 4.54, 3.26], "O62": [4.07, 2.88, 2.43], "O63": [1.91, 1.2, 2.07], "Sc64": [10.06, 7.41, 4.41], "Sc65": [0.09, 4.18, 4.66], "Sc66": [9.51, 1.89, 0.65], "Sc67": [7.46, 0.83, 9.07], "Sc68": [2.32, 8.95, 3.33], "Sc69": [8.28, 4.92, 2.87], "Sc70": [6.18, 2.53, 2.78], "Sc71": [9.14, 7.6, 0.65], "Sc72": [4.33, 9.62, 9.21], "Sc73": [4.37, 3.19, 9.66], "Sc74": [5.67, 10.42, 3.31], "Sc75": [9.24, 10.09, 2.96], "Sc76": [8.39, 1.95, 5.29], "Sc77": [3.9, 1.34, 6.37], "Sc78": [4.17, 6.64, 8.16], "Sc79": [3.02, 3.25, 4.24], "Sc80": [0.97, 10.42, 0.84], "Sc81": [5.35, 4.88, 5.12], "Sc82": [6.25, 6.8, 0.02], "Sc83": [10.0, 2.2, 7.77], "Sc84": [7.33, 7.86, 3.26], "Sc85": [7.17, 3.7, -0.13], "Sc86": [10.22, 4.27, 10.02], "Sc87": [0.98, 6.3, 1.9], "Sc88": [4.82, 8.74, 5.77], "Sc89": [7.22, 7.95, 8.52], "Sc90": [1.62, 9.13, 6.96], "Sc91": [6.76, 10.26, 0.19], "Sc92": [7.28, 4.61, 8.44], "Sc93": [1.68, 3.15, 1.28], "Sc94": [10.01, 9.87, 9.41], "Sc95": [1.87, 1.11, 9.23], "Sc96": [1.27, 7.26, 10.09], "Sc97": [8.44, 5.31, 6.04], "Sc98": [4.36, 5.07, 1.99], "Sc99": [3.74, 8.54, 0.66], "Sc100": [0.73, 1.2, 3.98], "Sc101": [2.01, 4.13, 7.79], "Sc102": [3.73, 1.02, 1.32], "Sc103": [9.27, 10.05, 6.22], "Sc104": [10.61, 6.81, 7.54], "Sc105": [2.6, 6.42, 5.29]}}, "gap_in_hse06_ev": 5.51, "gap_in_r2scan_ev": 4.24, "levels": [{"charges": "0/−1", "above_valence_edge_in_hse06_ev": 4.94, "below_conduction_edge_in_hse06_ev": 0.57, "above_valence_edge_in_r2scan_ev": 4.08}, {"charges": "−1/−2", "above_valence_edge_in_hse06_ev": 5.23, "below_conduction_edge_in_hse06_ev": 0.28, "above_valence_edge_in_r2scan_ev": 4.43}, {"charges": "0/−2", "above_valence_edge_in_hse06_ev": 5.09, "below_conduction_edge_in_hse06_ev": 0.42, "above_valence_edge_in_r2scan_ev": 4.25}], "vertical_levels": [{"from_charge": "−1", "to_charge": "0", "above_valence_edge_in_hse06_ev": 3.86, "below_conduction_edge_in_hse06_ev": 1.65}, {"from_charge": "−2", "to_charge": "−1", "above_valence_edge_in_hse06_ev": 4.38, "below_conduction_edge_in_hse06_ev": 1.13}], "u_by_charge_in_hse06_ev": {"−1": 0.29}, "states_in_hse06": [{"charge": "0", "unpaired_electrons": 0, "lowest_of_the_charges_tried_at_fermi_levels": "below 4.94 eV", "unpaired_electrons_tried_in_either_method": [0], "starts": {"HSE06": 1, "r²SCAN": 2}, "largest_force_ev_per_angstrom": 0.02}, {"charge": "−1", "unpaired_electrons": 1, "carriers": "bound", "lowest_of_the_charges_tried_at_fermi_levels": "above 4.94 eV and below 5.23 eV", "correction_included_in_hse06_ev": 0.08, "atoms_with_most_spin": [{"atom": "Sc85", "spin": 0.35, "bonds": "O at 2.01, O at 2.01, O at 2.03, O at 2.17, O at 2.21 Å"}, {"atom": "Sc67", "spin": 0.32, "bonds": "O at 2.02, O at 2.20, O at 2.20, O at 2.21, O at 2.21, O at 2.53 Å"}], "other_minima": [{"uncorrected_energy_over_this_in_hse06_ev": 0.11, "unpaired_electrons": 1}, {"uncorrected_energy_over_this_in_hse06_ev": 0.31, "unpaired_electrons": 1}, {"uncorrected_energy_over_this_in_hse06_ev": 0.62, "unpaired_electrons": 1}], "unpaired_electrons_tried_in_either_method": [1], "starts": {"HSE06": 6, "r²SCAN": 11}, "largest_force_ev_per_angstrom": 0.018, "relaxed_positions_of_atoms_that_moved_over_0.15_angstrom": {"Sc67": [7.38, 0.97, 9.17]}}, {"charge": "−2", "unpaired_electrons": 0, "carriers": "bound", "lowest_of_the_charges_tried_at_fermi_levels": "above 5.23 eV", "correction_included_in_hse06_ev": 0.31, "trapped_pairs": [{"what": "a pair of electrons", "mainly_on": [{"atom": "Sc85", "share": 0.21, "bonds": "O at 2.01, O at 2.02, O at 2.06, O at 2.19, O at 2.23 Å"}, {"atom": "Sc70", "share": 0.14, "bonds": "O at 2.03, O at 2.11, O at 2.12, O at 2.14, O at 2.15 Å"}, {"atom": "Sc102", "share": 0.11, "bonds": "O at 2.02, O at 2.06, O at 2.07, O at 2.12, O at 2.15 Å"}]}], "unpaired_electrons_tried_in_either_method": [0], "starts": {"HSE06": 1, "r²SCAN": 15}, "largest_force_ev_per_angstrom": 0.033, "relaxed_positions_of_atoms_that_moved_over_0.15_angstrom": {"O6": [5.81, -0.08, 9.9], "O23": [3.88, 9.6, 2.53], "O28": [5.79, 8.48, 4.13], "O34": [5.55, 0.58, 1.92], "O36": [5.39, 4.78, 0.11], "O42": [2.99, 2.09, 10.72], "Sc67": [7.38, 0.91, 9.17], "Sc70": [6.18, 2.48, 2.6], "Sc102": [3.85, 1.25, 1.07]}}]}